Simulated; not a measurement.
{"formula": "SrIr2InSn", "space_group": "P4/nmm", "property": "relaxed structure and formation energy", "method": {"name": "r²SCAN", "program": "our DFT code", "known_error": "On alloys and other crystals with few anions or none in our tests, it missed measured formation enthalpies by 0.05 eV per atom and volumes by 1.5% on average. Its competing phases and elements may have used any of our builds. Put on one zero, their energies agreed within 0.13 meV per atom in nine of ten, but about one magnetic run in fifty ended in another state."}, "notes": ["A learned potential took the relaxation's first steps, and DFT finished it. No distortion of lower symmetry was looked for, except any that an order of spins or orbitals brings, so the crystal may be unstable against one.", "The values with spin–orbit coupling rest on a further run, with no atom moved. All the others leave it out. In our tests on six compounds, our DFT code and VASP differed by 0.01 eV per atom on average in the coupling's effect on the formation energy.", "The hull is built from a list of measured and predicted phases of these elements, in the same method. Most of those were relaxed by a learned potential and then loosely by DFT, which in a few left the potential's cell as it was.", "In our tests the cohesive energies of 22 transition metals missed by 0.4 eV per atom on average, and a compound carries its elements' errors in proportion.", "The states at the Fermi level are averaged over about 0.1 eV.", "A label such as Ir1 counts that element's sites, in the structure's order.", "The formation energy is relative to fcc Sr (ferromagnetic in r²SCAN, unlike the real metal; the moments lower that metal by about 8 meV per Sr atom), fcc Ir, tetragonal In and grey Sn.", "Our list of phases has no other structure of this formula, so none was compared.", "r²SCAN puts grey tin, the reference for Sn, about 0.1 eV per atom too far below white tin, the metal (against the real difference in Mehl et al., arXiv:2010.07168). So a metal's formation energy can be about 0.1 eV too high for each Sn atom, as our fit to measured intermetallics also finds, with a wide scatter. That changes its energy above the hull only where elemental Sn is a competing phase."], "values": {"formation_energy_eV_per_atom": -0.483, "energy_above_hull_meV_per_atom": 0, "cohesive_energy_eV_per_atom": 4.82, "band_gap_eV": 0.0, "states_at_fermi_level_per_eV_per_atom": 0.39, "unenhanced_sommerfeld_coefficient_mJ_per_K2_per_mol_of_atoms": 0.91, "density_g_per_cm3": 10.56, "volume_Å3_per_atom": 22.19, "magnetic_order": "none", "formation_energy_with_spin_orbit_eV_per_atom": -0.461, "band_gap_with_spin_orbit_eV": 0.0, "states_at_fermi_level_with_spin_orbit_per_eV_per_atom": 0.41, "dimensions_of_bonding": 3, "is_polar": false, "nearest_neighbours_Å": {"Ir–Sn": 2.62, "Ir–In": 2.72, "Sr–Ir": 3.4}, "neighbours": {"Sr": "8 Ir (4 at 3.40 and 4 at 3.53 Å), 4 Sn at 3.42 Å and 4 In at 3.61 Å", "Ir1": "4 Sn at 2.63 Å, 4 Ir at 3.15 Å and 4 Sr at 3.53 Å", "Ir2": "1 Sn at 2.62 Å, 4 In at 2.72 Å and 4 Sr at 3.40 Å", "In": "4 Ir at 2.72 Å, 4 In at 3.15 Å and 4 Sr at 3.61 Å [distorted cuboctahedron]", "Sn": "5 Ir (1 at 2.62 and 4 at 2.63 Å) and 4 Sr at 3.42 Å"}, "lowest_mixture_of_other_formulas": [{"formula": "Sr2Ir4InSn3", "space_group": "P-4m2", "share_of_atoms": 0.667, "formation_energy_eV_per_atom": -0.506, "structure_is_from": "Alexandria"}, {"formula": "SrIr2In2", "space_group": "I4/mmm", "share_of_atoms": 0.333, "formation_energy_eV_per_atom": -0.427, "structure_is_from": "OQMD"}], "energy_above_that_mixture_meV_per_atom": -3}, "structure": {"origin_choice": 2, "cell": {"a": 4.456, "c": 11.173}, "sites": [["Sr", "2c", 0.25, 0.25, 0.2453], ["Ir", "2a", 0.75, 0.25, 0], ["Ir", "2c", 0.25, 0.25, 0.6392], ["In", "2b", 0.75, 0.25, 0.5], ["Sn", "2c", 0.25, 0.25, 0.8741]], "relaxed_in": "r²SCAN", "before_relaxation": {"source": "a calculated one from the Open Quantum Materials Database", "space_group": "P4/nmm", "origin_choice": 2, "cell": {"a": 4.501, "c": 11.213}, "sites": [["Sr", "2c", 0.25, 0.25, 0.2454], ["Ir", "2a", 0.75, 0.25, 0], ["Ir", "2c", 0.25, 0.25, 0.6391], ["In", "2b", 0.75, 0.25, 0.5], ["Sn", "2c", 0.25, 0.25, 0.8738]]}}, "notes_on_the_results": {"notes": ["No lower state came from starting with parallel or opposed spins."]}, "run_times": {"relaxation_and_ground_state": ["The learned potential PET-MAD, first guess at the structure, which DFT may not use (10 atoms): 8 s on 4 vCPUs (AMD EPYC).", "Our DFT code, r²SCAN single point, 9 runs: from 10 s (10 atoms, 144 k-points, light settings) to 33 s (20 atoms, 72 k-points, spin-polarised, light settings) on 4 vCPUs (AMD EPYC), summing to 2.9 min.", "Our DFT code, r²SCAN single point, 2 runs (20 atoms, 72 k-points, spin-polarised, light settings): 15 to 18 s each on 16 vCPUs (AMD EPYC).", "Our DFT code, r²SCAN relaxation (10 atoms, 196 k-points, 5 steps): 9 s on 16 vCPUs (AMD EPYC).", "Our DFT code, r²SCAN single point with band energies (10 atoms, 196 k-points, bands at 121 k-points): 12 s on 16 vCPUs (AMD EPYC).", "Our DFT code, r²SCAN single point with density of states (10 atoms, 147 k-points, 1,176-point k-mesh for the density of states): 11 s on 16 vCPUs (AMD EPYC).", "Our DFT code, r²SCAN+SOC single point with density of states (10 atoms, 147 k-points, 1,176-point k-mesh for the density of states): 32 s on 16 vCPUs (AMD EPYC).", "Together these used 38 vCPU-minutes."]}}